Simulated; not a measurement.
{"formula": "CsDyZnTe3", "space_group": "Cmcm", "property": "the gap and the moments in HISS, a hybrid with two range separations", "method": {"name": "a middle-range hybrid, starting from the crystal as relaxed in r²SCAN+rVV10", "program": "dft", "run_in": "HISS", "in_general": "HISS has exact exchange only at middle range (Lucero et al., 2012). Spin–orbit coupling and zero-point motion are left out. Allowing for those, in our tests it usually beat HSE06 in main-group semiconductors above 1.5 eV (tetrahedral ones mostly within 0.3), copper and silver halides, and wide-gap ionic crystals, though there it stays too narrow. Narrower gaps were too wide, and transition-metal oxides' by up to 3 eV. The DFT code gives the levels and the moments, and our own scripts find the band edges among them.", "caveats": ["The 4f electrons of Dy are held in the core, so these bands lack their levels, some of which may really lie inside a gap.", "Spin–orbit coupling, which is left out, may narrow this gap. In our tests on 257 tellurides, pooled over methods from PBE and r²SCAN to hybrids and G₀W₀, it took 0.2 eV off the gap in the median, and up to 0.6.", "The authors of HISS fitted its three parameters partly to the band gaps of a small set of solids, and this crystal may have been among them.", "Our PAW files hold the 4f electrons of Dy in the core, as those of a trivalent ion, so its 4f moments and levels are left out unless a method treats that shell by name."]}, "notes": ["The DFT code calculated the crystal as relaxed in r²SCAN+rVV10, with no atom moved, in HISS, which has exact exchange only at middle range, on PBE: at most 36%, where two electrons are 0.8 Å apart, and none where they meet or are far apart.", "The 4f electrons of Dy are held in the core, so these bands lack their levels, some of which may really lie inside a gap."], "structure": {"cell": {"a": 4.376, "b": 16.74, "c": 11.604}, "sites": [["Cs", "4c", 0, 0.2556, 0.25], ["Dy", "4a", 0, 0, 0], ["Zn", "4c", 0, 0.5402, 0.25], ["Te", "4c", 0, 0.9419, 0.25], ["Te", "8f", 0, 0.377, 0.557]], "relaxed_in": "r²SCAN+rVV10", "starting_structure": "a measured one from the Crystallography Open Database"}, "values": {"band_gap_by_HISS_in_eV": 2.32, "excess_of_the_least_direct_gap_over_the_band_gap_by_HISS_in_eV": 0.04}, "notes_on_the_results": {"notes": ["Band gap (HISS): 2.32 eV, indirect, from Γ to the zone-boundary point k = (0, 1, 0). The least direct gap is 2.36 eV, at Γ. Spin–orbit coupling, which is left out, may narrow this gap. In our tests on 257 tellurides, pooled over methods from PBE and r²SCAN to hybrids and G₀W₀, it took 0.2 eV off the gap in the median, and up to 0.6. r²SCAN+rVV10's own gap is 1.69 eV, and direct. Here k is in the reciprocal axes of the conventional cell."]}, "run_times": {"this_calculation": ["HISS single point with band energies (12 atoms, 24 k-points, bands at 3 k-points): 2.1 min on 16 vCPUs (AMD EPYC)."]}}